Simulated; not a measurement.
{"formula": "Ni2PdZn3", "space_group": "P4/mmm", "property": "relaxed structure and formation energy", "method": {"name": "r²SCAN", "program": "dft", "known_error": "On alloys and other crystals with few anions or none in our tests, it missed measured formation enthalpies by 0.05 eV per atom and volumes by 1.5% on average. Its competing phases and elements may have used any of our builds. Put on one zero, their energies agreed within 0.13 meV per atom in nine of ten, but about one magnetic run in fifty ended in another state."}, "notes": ["A learned potential took the relaxation's first steps, and DFT finished it. No distortion of lower symmetry was looked for, except any that an order of spins or orbitals brings, so the crystal may be unstable against one.", "The hull is built from a list of measured and predicted phases of these elements, in the same method. Most of those were relaxed by a learned potential and then loosely by DFT, which in a few left the potential's cell as it was.", "In our tests the cohesive energies of 22 transition metals missed by 0.4 eV per atom on average, and a compound carries its elements' errors in proportion.", "The states at the Fermi level are averaged over about 0.1 eV.", "A label such as Zn1 counts that element's sites, in the structure's order.", "The formation energy is relative to ferromagnetic fcc Ni, fcc Pd (ferromagnetic in r²SCAN, unlike the real metal; the moments lower that metal by about 10 meV per Pd atom) and hcp Zn.", "Our list of phases has no other structure of this formula, so none was compared."], "values": {"formation_energy_eV_per_atom": -0.35, "energy_above_hull_meV_per_atom": 18, "cohesive_energy_eV_per_atom": 3.32, "band_gap_eV": 0.0, "states_at_fermi_level_per_eV_per_atom": 0.31, "unenhanced_sommerfeld_coefficient_mJ_per_K2_per_mol_of_atoms": 0.74, "density_g_per_cm3": 9.4, "volume_Å3_per_atom": 12.37, "magnetic_order": "none", "dimensions_of_bonding": 3, "is_polar": false, "nearest_neighbours_Å": {"Ni–Zn": 2.48, "Pd–Zn": 2.64}, "neighbours": {"Ni": "8 Zn (4 at 2.48 and 4 at 2.49 Å) and 4 Ni at 2.79 Å", "Pd": "8 Zn at 2.64 Å and 4 Pd at 2.79 Å [cuboctahedron]", "Zn1": "8 Ni at 2.48 Å and 4 Zn at 2.79 Å", "Zn2": "4 Ni at 2.49 Å, 4 Pd at 2.64 Å and 4 Zn at 2.79 Å"}, "shortest_distances_of_other_pairs_Å": {"Ni–Pd": 3.27}, "lowest_mixture_of_other_formulas": [{"formula": "NiZn", "space_group": "P4/mmm", "share_of_atoms": 0.667, "formation_energy_eV_per_atom": -0.254, "structure_is_from": "the Materials Project"}, {"formula": "PdZn", "space_group": "P4/mmm", "share_of_atoms": 0.333, "formation_energy_eV_per_atom": -0.596, "structure_is_from": "the Materials Project"}], "energy_above_that_mixture_meV_per_atom": 18}, "structure": {"cell": {"a": 2.786, "c": 9.56}, "sites": [["Ni", "2g", 0, 0, 0.3425], ["Pd", "1a", 0, 0, 0], ["Zn", "1d", 0.5, 0.5, 0.5], ["Zn", "2h", 0.5, 0.5, 0.1833]], "relaxed_in": "r²SCAN", "before_relaxation": {"source": "a calculated one from the Alexandria database", "space_group": "P4/mmm", "cell": {"a": 2.8, "c": 9.894}, "sites": [["Ni", "2g", 0, 0, 0.3419], ["Pd", "1a", 0, 0, 0], ["Zn", "1d", 0.5, 0.5, 0.5], ["Zn", "2h", 0.5, 0.5, 0.1816]]}}, "notes_on_the_results": {"notes": ["The relaxed crystal is itself among the listed phases, one from Alexandria.", "No lower state came from starting with parallel spins."]}, "run_times": {"relaxation_and_ground_state": ["The learned potential PET-OMat, first guess at the structure, which DFT may not use (6 atoms): 6 s on 4 vCPUs (AMD EPYC).", "r²SCAN single point, 5 runs (6 atoms): from 8 s (486 k-points, light settings) to 14 s (1,176 k-points) on 4 vCPUs (AMD EPYC), summing to 58 s.", "r²SCAN relaxation (6 atoms, 484 k-points, 6 steps): 19 s on 4 vCPUs (AMD EPYC).", "r²SCAN relaxation (6 atoms, 1,176 k-points, 6 steps): 12 s on 16 vCPUs (AMD EPYC).", "r²SCAN single point with band energies (6 atoms, 588 k-points, bands at 288 k-points): 17 s on 4 vCPUs (AMD EPYC).", "Together these used 9.9 vCPU-minutes."]}}